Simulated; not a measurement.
{"step": "SiH4* + Cl* → SiH3* + HCl*", "face": "C54-TiSi₂(111)", "about": "Part of a network of reactions for the thermal atomic layer deposition of TiSi2 on itself. The slab was cut from the crystal at rev-vdW-DF2's lattice (a = 4.805, b = 8.267, c = 8.541 Å), and is 6.9 Å thick, with its lowest 42% of atoms held and Si outermost. In rev-vdW-DF2 it had the lowest surface energy of 26 endings of 9 low-index faces that aren't polar, each in its smallest cell, at chemical potentials midway between those of the film's equilibria with its two neighbouring solids. In rev-vdW-DF2's tests of this slab with Cl, CO and an adatom, a finer k-mesh than the energies' moved an energy of adsorption by up to 0.01 eV (1.1%), a wider cell (where the site was the same) by 0.006 eV (0.5%), and more held layers by 0.04 eV (3.5%), where the percentages are of those energies' mean size. The film is taken to be this form of the crystal, though it may grow in another, or be amorphous.", "method": "Plane-wave PAW DFT in our DFT code. rev-vdW-DF2 made the structures and vibrations, from starts that learned potentials proposed, and r²SCAN+rVV10, optB88-vdW and RPBE are single points on those structures. optB88-vdW is close kin to rev-vdW-DF2, so their agreement shows little, and RPBE has no dispersion, so it binds large fragments too weakly. A star marks what is adsorbed. Each fragment is alone in its cell on a clean face, where a film that grows is crowded and rough. Energies are electronic, with no zero-point energy unless they say so. The slab is Ti24Si48, with its lowest 30 atoms held, in a cell of 1.36 nm² by 22.5 Å, with a dipole correction. Its k-mesh is 2×2 shifted for structures and 3×3 for energies, which are extrapolated from a Gaussian smearing of 0.2 eV. Each energy had a search for lower electronic states. rev-vdW-DF2's also tested for a magnet, and the other methods have spin only where it found one. Wavenumbers are with the slab held still, so by the reduced mass the stretch of a bond to one of its atoms is too low, by up to about half where that atom is much the lighter. Reactants and products are each at their lowest found, and apart, from runs that aren't among those timed here. For a metal complex that any cycle doses, a whole silane, H2, O2, O3 and N2O, that is only among the forms in which it lands from the gas. Atoms count as bonded within 1.22 times the sum of their covalent radii plus 0.1 Å, and hollows of different stacking aren't told apart.", "search": "The learned potential PET-MAD began 18 scans and 40 guesses with the bonds half made, and refined the lowest, which it also tried at 24 other places. Another learned potential climbed from 32 copies of the lowest tops. DFT tried 2 of the lowest paths, and a lower one may exist. Moves between sites and conformers are taken to be faster than the step. One calculator jumped between all these structures, which is the likely cause of any warning on its trajectory's energy.", "known_errors": ["Against 15 barriers of small molecules on Ru, Rh, Ir and NiAl, derived from measurements (three are those of functionals that match molecular beams, one of them RPBE), the mean absolute error was 0.41 eV (46% of the mean size) in rev-vdW-DF2, 0.50 (55%) in r²SCAN+rVV10, 0.35 (39%) in optB88-vdW and 0.16 (18%) in RPBE. On average rev-vdW-DF2 put the 7 from the gas 0.56 eV (77%) too low, the 5 splittings on the surface 0.29 eV (31%) too low and the 3 recombinations 0.28 eV (22%) too high. In rev-vdW-DF2, 29 differences between them of over 0.2 eV (0.87 on average) were 58% off, and 86% had the right sign. So rev-vdW-DF2 missed our pass mark (0.2 eV and 25%, with differences under 50% off and 85% right in sign). RPBE met it. Trends between faces are barely tested. No measured case had a halogen, a precursor or a large ligand, or was on Mo or a silicide.", "A random 162 steps were searched again on PET-MAD alone, about three times as hard and from another seed. In rev-vdW-DF2 its top was over 0.1 eV lower (about 14% of a typical barrier) in 24, and that much higher in 11. Only 10 of the lower ones were converged saddles that lead to the products, and those were at most 0.5 eV lower.", "As a test of the program alone, VASP made r²SCAN+rVV10 single points on the same structures for 1099 steps of smaller fragments without spin. Its barriers differed from our DFT code's by a mean 0.004 eV (0.6% of their mean size), and by at most 0.03."], "outcome": "The top is a saddle that was converged on DFT's forces, with a negative curvature along its mode. DFT relaxations from its two sides gave the structures before and after it. Those could stop at 0.05 eV/Å, so either may be a shelf and no true minimum.", "top_above_the_reactants_eV": {"rev-vdW-DF2": 0.9, "r²SCAN+rVV10": 0.96, "optB88-vdW": 1.04, "RPBE": 1.26, "range": "0.36 eV, 35% of their mean size (0.14 eV without RPBE)"}, "reaction_energy_eV": {"rev-vdW-DF2": 0.59, "r²SCAN+rVV10": 0.59, "optB88-vdW": 0.7, "RPBE": 0.62, "range": "0.11 eV, 18% of their mean size (0.11 eV without RPBE)", "signs": "agree"}, "rates": {"about": "By transition-state theory, at kT/h over the highest in free energy of the top and the two sides, with no tunnelling, diffusion or count of equivalent paths. Where two fragments meet, a constant is per site, and is to be multiplied by both coverages. The adsorbate's atoms vibrate harmonically on a rigid slab, with imaginary modes and those under 50 cm⁻¹ raised to that, which understates the entropy of what is loosely bound.", "°C": [200, 300, 400], "forward": {"rev-vdW-DF2_zero_point_change_to_the_top_eV": -0.11, "rev-vdW-DF2_prefactor_over_the_top_at_300_°C_per_s": "3.0e+10", "log10_rate_constant_per_s": {"rev-vdW-DF2": [2.1, 3.6, 4.6], "r²SCAN+rVV10": [1.4, 3.0, 4.1], "optB88-vdW": [0.6, 2.3, 3.5], "RPBE": [-1.7, 0.4, 1.9], "range": [3.8, 3.2, 2.7], "range_without_RPBE": [1.5, 1.3, 1.1]}}, "backward": {"rev-vdW-DF2_zero_point_change_to_the_top_eV": -0.09, "rev-vdW-DF2_prefactor_over_the_top_at_300_°C_per_s": "2.7e+11", "log10_rate_constant_per_s": {"rev-vdW-DF2": [9.1, 9.5, 9.8], "r²SCAN+rVV10": [8.4, 8.9, 9.3], "optB88-vdW": [8.8, 9.2, 9.6], "RPBE": [5.7, 6.7, 7.4], "range": [3.4, 2.8, 2.4], "range_without_RPBE": [0.7, 0.6, 0.5]}}}, "in_rev-vdW-DF2": {"apart": {"SiH4*": "no bond to the slab", "Cl*": "Cl to 1 Si and 1 Ti", "HCl*": "no bond to the slab", "SiH3*": "Si to 1 Si and 1 Ti; H to 1 Ti"}, "along_the_path": {"before": {"eV_against_the_top_on_the_structures_mesh": -0.89, "parting_Si1–H3_Å": 1.49, "forming_H3–Cl6_Å": 4.1, "bonded": "H to 1 Ti; Cl to 1 Si and 1 Ti"}, "top": {"eV_against_the_top_on_the_structures_mesh": 0.0, "parting_Si1–H3_Å": 1.95, "forming_H3–Cl6_Å": 1.56, "bonded": "Si to 1 Si and 1 Ti; H to 1 Ti; Cl to 1 Ti"}, "after": {"eV_against_the_top_on_the_structures_mesh": -0.35, "parting_Si1–H3_Å": 3.99, "forming_H3–Cl6_Å": 1.32, "bonded": "Si to 1 Si and 1 Ti; H to 1 Ti"}}, "at_the_top": {"bonds_to_the_slab_Å": {"Si1–Si(s)": [2.39], "Si1–Ti(s)": [2.88], "H5–Ti(s)": [1.94], "Cl6–Ti(s)": [2.73]}, "own_bonds_Å": {"Si1–H2": 1.5, "Si1–H4": 1.5, "Si1–H5": 1.59, "H3–Cl6": 1.56}, "bader_charge_e": -0.54, "bader_charges_e": {"Si1": 1.72, "H2": -0.62, "H3": 0.1, "H4": -0.64, "H5": -0.63, "Cl6": -0.47}, "work_function_eV": {"clean": 4.68, "with_it": 4.71}, "d_band_centre_of_the_bonded_atoms_when_clean_eV": 1.13, "largest_move_of_a_slab_atom_Å": 0.16, "wavenumbers_cm-1": "778i 81 96 117 156 223 250 366 422 477 656 737 827 877 1144 1616 2102 2132", "structure_Å": "Si1 0.00 0.00 1.64; H2 -0.87 -0.80 2.56; H3 1.17 -1.56 1.54; H4 0.85 0.97 2.40; H5 -1.14 0.94 1.05; Cl6 2.02 -2.83 1.84; Ti(s) -1.09 0.85 -0.89; Si(s) 0.83 -0.73 -0.49; Ti(s) 2.01 -2.99 -0.88"}}, "notes": ["SiH4* is taken as it lands from the gas, with no full bond from its Si to the slab. A form with one may be much lower, and may be the one in which it lands on another face."], "doubts": ["Some of these results are doubtful; see the notes after them."], "notes_on_the_results": {"doubts": ["SiH4* has a pose 0.14 eV lower in rev-vdW-DF2 that counts as broken, though its Si–H distance is only 1.97 Å, so its energy depends on where a bond is taken to end."]}, "run_times": ["a search for a fragment's poses with the learned potential PET-MAD (77 atoms): 201 s on 16 vCPUs (AMD EPYC).", "a search for a step's saddles with the learned potential PET-MAD (78 atoms): 1,692 s on 16 vCPUs (AMD EPYC).", "rev-vdW-DF2 search for a saddle and its ends in our DFT code, with the learned potential PET-MAD choosing the steps (78 atoms): 661 s on 16 vCPUs (AMD EPYC).", "rev-vdW-DF2 relaxation of a slab in our DFT code (72 atoms): 25 s on 16 vCPUs (AMD EPYC).", "rev-vdW-DF2 single point on a slab in our DFT code, with a search for lower electronic states, 3 runs (72 to 78 atoms): 15 to 221 s each on 16 vCPUs (AMD EPYC).", "r²SCAN+rVV10 single point on a slab in our DFT code, with a search for lower electronic states, 2 runs (72 to 78 atoms): 68 to 108 s each on 16 vCPUs (AMD EPYC).", "optB88-vdW single point on a slab in our DFT code, with a search for lower electronic states, 2 runs (72 to 78 atoms): 23 to 35 s each on 16 vCPUs (AMD EPYC).", "RPBE single point on a slab in our DFT code, with a search for lower electronic states, 2 runs (72 to 78 atoms): 31 to 41 s each on 16 vCPUs (AMD EPYC, Intel Xeon).", "searches for saddles and their ends with a learned potential, and not DFT (78 atoms): 14 s on one shared H100.", "rev-vdW-DF2 force constants of an adsorbate by finite differences in our DFT code (78 atoms): 392 s on 16 vCPUs (AMD EPYC)."]}